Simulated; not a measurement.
{"title": "A matched pair for the selective deposition of SiO₂: Si(OH)(OtBu)₃, with BuSH as the inhibitor, on Cu(111) and on SiOCH", "precursor": "Si(OH)(OtBu)₃ [tris(tert-butoxy)(hydroxy)silane]", "inhibitor": "BuSH [butanethiol]", "co-reactant": "H₂O [water]", "series": ["Selective deposition: each precursor, after BuSH [butanethiol], on two surfaces. The first is bare Cu(111), and the second is methylated amorphous SiO₂ (a model of SiOCH), with 2.8 Si–CH₃ and 1.4 OH per nm²"], "method": "Plane-wave PAW DFT, on periodic slabs. Learned potentials quenched any glass and proposed the poses and paths, and r²SCAN+rVV10 refined the lowest, so it gives the structures, bond lengths and charges. The other functionals' energies are single points on those structures, with hybrids only where the slab has a gap. A lower pose or path may exist, and only a few sorts of first reaction were searched. On a layer those were up to three sorts at what is left of the surface, and one attack on the inhibitor.", "known_errors": "Such calculations failed our test of whether they predict a measured selectivity. A kinetic rule, which we fixed beforehand, turned their energies into a call of growth on one surface, on the other, or with no selectivity. It was right for 22 of 50 published cases (44%), where always saying “no selectivity” is right for 25. Of the 25 selective cases it got 6 and had 3 backwards, and it called 9 of the other 25 selective. Where all the functionals agreed it was right for 19 of 38. On 24 further cases it got 11, as does that same guess. This tests the slabs, the energies and that rule together, and says nothing of any one energy's accuracy. The simpler comparisons of rates that are given here weren't tested themselves, and neither they nor the methods' agreement should be read as a forecast of whether or where a film grows. Each surface is one small, ideal patch, which is taken to stay as it is. A rate is that of the most reactive site that was found, however scarce, so a face with few such sites can seem as reactive as one with many. Steps, grain boundaries, dirt, later reactions, the precursor's decomposition in the gas and the growth of nuclei are left out, so a ratio of first steps' rates isn't a film's selectivity. This method's transition states missed our check against measurements: r²SCAN+rVV10 put 18 of 19, mostly of small molecules on silicon and metals, lower against the gas than experiments do, and was off by 0.38 eV on average (76% of their mean size, or 3.7 decades in a rate at 250 °C), and rev-vdW-DF2 by 0.30 eV (59%). A second check judged r²SCAN+rVV10's mean errors by pass marks that we fixed beforehand. Its measurements are mostly of small molecules, and its desorptions mostly of weakly bound ones, near 200 K. The 55 free-energy barriers to desorption from metals were 22% off, mostly too high, which passes, but is no better than guessing one value for all (rev-vdW-DF2 was 30% off, mostly too low, and misses). Without Au and Ag r²SCAN+rVV10's error is 32%, which would miss. The 31 on bare oxides and graphite were 18% off, which passes (rev-vdW-DF2 was 29% off, and misses). The 20 prefactors of desorption were 1.5 decades off, mostly too high, which only just passes, but is no better than guessing one value for all. The 16 free-energy barriers to a first reaction on metals were 26% off, mostly too low, which misses (rev-vdW-DF2 was 26% off, mostly too low, and misses). The 14 free-energy barriers to a layer's decomposition on metals were 51% off, mostly too high, which misses, and is no better than guessing one value for all (rev-vdW-DF2 was 50% off, and misses). The worst was four times too high, in a perfect layer that left its fragments no free site, and 3 more layers gave no value. The 10 chances that a precursor reacts at a collision were 4.2 decades off, too high in 8, which misses, and is no better than guessing one value for all (rev-vdW-DF2 was 4.0 decades off, too high in 8, and misses). About half of those references are our estimates from the dose that saturates a face, whereas the calculation is for its best site. The 12 chances that H₂ or CH₄ reacts at a collision with a metal were 1.6 decades off, too high in 12, which passes (rev-vdW-DF2 was 1.0 decades off, too high in 10, and passes). The 43 full layers' densities were 27% off, which misses. On metals the outcome was right for 42 of 43 molecules that react on heating, and 18 of 27 that leave whole, which misses. Another 5 of its slowest cases hadn't ended. No rate was checked for a precursor of Mo, Ru or Hf, on a native oxide, or for any precursor on a layer. The SiOCH slab may not be in its lowest form. ", "definitions": "Energies are electronic ones, in eV, with no zero-point term. A binding energy, a top and a reaction energy count from the surface and the molecule apart, and are negative where they lie lower. A reaction's top is its highest saddle, or what stands in for one, and its products may lie higher still. Its barrier is that top above the whole molecule's bound state, as it's given. No barrier was searched between that state and the gas or a path's start, so the desorption barrier is taken as the binding's size. A reaction's values are those of the site where its path was followed, and its product may lie lower at another. A table of the fastest reaction's rates takes each method's own fastest at each temperature. But on a layer each reaction's way in from the gas was followed too, and gives the top where it's the harder step. A layer's loss counts from the intact layer, with any co-reactant apart. It's that of one of the better-held molecules, so a weaker one may go sooner, and the last ones later. A method that has no value for it is given r²SCAN+rVV10's in the fates. Those and the uptakes are a freshly dosed layer's, before any co-reactant. A star marks what is bound to the surface, and ·H a molecule or ligand that has taken up a hydrogen.", "rates": {"about": "Rates are by transition-state theory, from each named method's energies on r²SCAN+rVV10's structures, with a value for each temperature. The spread is the range of the methods' logarithms. rev-vdW-DF2 and optB88-vdW are close kin, so their agreement shows little. Gases are ideal, with their translation, rigid rotation, symmetry number and spin. Calculated vibrations are r²SCAN+rVV10's harmonic ones, of the whole molecule and of the surface's light atoms that it engages. A small imaginary one counts as real, and any under 50 cm⁻¹ is raised to that. Estimated vibrations come from a rule of ours, which turns a gas's rigid motions into soft vibrations and is fitted to calculated ones, so their prefactors are only typical ones. On 919 calculated states, most of them outside that fit, it misses the free energy's thermal part by 12% on average (about 13-fold in a rate at 280 °C), and by far more with bulky ligands, so it's shifted to match a like calculated state where there is one. For a bulky precursor that is bonded or reacting on an insulator's layer, that shift instead comes from fits of ours to how tightly its structure is held, made on about 4,000 calculated states. With each face left out in turn, they miss those states' thermal part by 5% on average (about threefold in a rate at 250 °C). They're less sure in the most crowded states, and at a top that is no saddle. On a conductor's layer the same fits are used, and are less sure, since they were made on insulators. They're corrected there by half of their mean miss on the clean face, for that precursor or else for others. Every site is taken to cover 0.2 nm², to match the calculated one, to ignore its neighbours and to trap each molecule that strikes it while it's empty. Desorption follows from that by detailed balance. “At once” marks a constant over kT/h, about 10¹³ s⁻¹, where this theory fails and no spread is given. A reaction's rate is how fast an unreacted site is converted for good, if that were its only reaction. A product can fall back until its by-product leaves, or until a further step uses it up, which is assumed to take a second. Only the time that a site spends unreacted is counted, so a rate can exceed that step's. A layer's group that leaves as a molecule counts as lost only once it's in the gas. An H atom that splits off an arriving molecule on a metal is assumed not to return. The rate includes the wait for a molecule, so it can't exceed the collisions, and methods that all reach that limit may still differ on the barrier. Tunnelling, other conformers and a weakly bound molecule's free gliding are left out, so the spread isn't the whole error. These are single steps on an ideal face, and not rates of growth.", "celsius": [150, 250, 350], "pressures_Pa": {"precursor": 10, "inhibitor": 100, "co-reactant": 100}}, "surfaces": {"Cu(111)": {"is": "bare Cu(111)", "work_function_eV": {"r²SCAN+rVV10": 4.94}}, "SiOCH": {"is": "methylated amorphous SiO₂ (a model of SiOCH), with 2.8 Si–CH₃ and 1.4 OH per nm²", "note": "This is one patch of 1.5 nm² of one glass, whose sites differ from each other and from other patches'. It has strained small rings, and hollows about 5 Å deep. Its methyls are all on top, where a real low-k film also has them inside, and often pores.", "slab's_band_edges_from_the_vacuum_eV": {"r²SCAN+rVV10": {"highest_filled": -7.73, "lowest_empty": -1.43}, "HSE06-D3(BJ)": {"highest_filled": -8.57, "lowest_empty": -1.24}}}}, "precursor_on_the_clean_surfaces": {"Cu(111)": {"cell": "1.48 nm², 108 atoms before the gas, 3×3 k-points and 540 eV", "whole_molecule": {"held_by": "1 bond between its O and the face's Cu", "shortest_distances_Å": {"its O to the face's Cu": 2.11}, "bader_charge_of_the_bound_molecule_e": -0.05, "binding_energy_eV": {"r²SCAN+rVV10": -1.31, "rev-vdW-DF2": -0.94, "optB88-vdW": -1.22, "spread": "0.37 eV (28%)"}, "vibrations": "calculated", "desorption": {"log10_prefactor_per_second_at_250_C": 18.3, "log10_rate_constant_per_second": {"r²SCAN+rVV10": [3.4, 6.3, 8.2], "rev-vdW-DF2": [7.8, 9.9, 11.2], "optB88-vdW": [4.4, 7.1, 8.9], "spread": [4.4, 3.6, 3.0]}}}, "fastest_reaction_by_r²SCAN+rVV10_at_250_C": {"equation": "Si(OH)(OtBu)₃ → C₁₂H₂₇O₄Si* + H*, by O–H scission", "doubts": ["Some of these results are doubtful; see the notes after them."], "sort": "scission of its O–H bond", "lengths_at_its_top_Å": {"O–H, parting": 1.36}, "bader_charge_of_the_gas's_atoms_at_its_end_e": -0.99, "reaction_energy_eV": {"r²SCAN+rVV10": -1.91, "rev-vdW-DF2": -1.18, "optB88-vdW": -1.46, "spread": "0.73 eV (38%)"}, "vibrations": "calculated", "log10_prefactor_per_second_at_250_C": 12.7, "notes_on_the_results": {"doubts": ["Its reaction energy is that of a lower form of the product, to which no way was calculated."]}}, "other_reactions": [{"equation": "Si(OH)(OtBu)₃ → C₁₂H₂₇O₄Si* + H*, by C–H scission", "doubts": ["Some of these results are doubtful; see the notes after them."], "r²SCAN+rVV10": {"reaction_energy_eV": -0.69}, "notes_on_the_results": {"doubts": ["Its reaction energy is that of a lower form of the product, to which no way was calculated."]}}, {"equation": "Si(OH)(OtBu)₃ → Si(OtBu)₃* + OH*", "doubts": ["Some of these results are doubtful; see the notes after them."], "r²SCAN+rVV10": {"reaction_energy_eV": -0.45}, "notes_on_the_results": {"doubts": ["At 250 °C its product mostly falls back.", "Its reaction energy is that of a lower form of the product, to which no way was calculated."]}}]}, "SiOCH": {"cell": "1.45 nm², 109 atoms before the gas, 1×1 k-points and 540 eV", "whole_molecule": {"held_by": "1 hydrogen bond between its O and the face's H and 1 hydrogen bond between its H and the face's O", "shortest_distances_Å": {"its O to the face's H": 1.7, "its H to the face's O": 1.88}, "bader_charge_of_the_bound_molecule_e": 0.03, "binding_energy_eV": {"r²SCAN+rVV10": -1.09, "rev-vdW-DF2": -0.99, "optB88-vdW": -1.37, "HSE06-D3(BJ)": -1.19, "ωB97M-V": -1.14, "spread": "0.38 eV (35%)"}, "vibrations": "calculated", "desorption": {"log10_prefactor_per_second_at_250_C": 19.9, "log10_rate_constant_per_second": {"r²SCAN+rVV10": [8.2, 10.4, 11.9], "rev-vdW-DF2": [9.3, 11.4, 12.7], "optB88-vdW": [4.8, 7.7, 9.7], "HSE06-D3(BJ)": [7.0, 9.5, 11.2], "ωB97M-V": [7.5, 9.9, 11.5], "spread": [4.5, 3.7, 3.0]}}}, "fastest_reaction_by_r²SCAN+rVV10_at_250_C": {"equation": "O–H* + Si(OH)(OtBu)₃ → O–Si(OH)(OtBu)₂* + tBuOH", "sort": "exchange of its OtBu with the face's O–H", "lengths_at_its_top_Å": {"O–H, parting": 1.41, "Si–O, parting": 1.78, "H–O, forming": 1.06, "Si–O, forming": 2.14}, "reaction_energy_with_the_by_product_in_the_gas_eV": {"r²SCAN+rVV10": -0.55, "rev-vdW-DF2": -0.49, "optB88-vdW": -0.69, "HSE06-D3(BJ)": -0.67, "ωB97M-V": -0.6, "spread": "0.20 eV (36%)"}, "the_same_with_the_product_settled_to_a_lower_form_which_the_rates_do_not_use_eV": {"r²SCAN+rVV10": -0.7, "rev-vdW-DF2": -0.65, "optB88-vdW": -0.88, "HSE06-D3(BJ)": -0.87, "ωB97M-V": -0.75, "spread": "0.23 eV (33%)"}, "desorption_barrier_of_the_by_product_eV": {"r²SCAN+rVV10": 0.57, "rev-vdW-DF2": 0.48, "optB88-vdW": 0.75, "HSE06-D3(BJ)": 0.54, "ωB97M-V": 0.64, "spread": "0.27 eV (47%)"}, "vibrations": "calculated", "log10_prefactor_per_second_at_250_C": 11.8}, "other_reactions": [{"equation": "OH* + Si(OH)(OtBu)₃ → C₁₂H₂₇O₄Si* + H₂O", "r²SCAN+rVV10": {"reaction_energy_with_the_by_product_in_the_gas_eV": -0.56, "the_same_with_the_product_settled_to_a_lower_form_which_the_rates_do_not_use_eV": -0.67}}, {"equation": "Si(OH)(OtBu)₃ → C₁₂H₂₇O₄Si* + H*, by O–H scission, opening one of the face's Si–O bonds", "doubts": ["Some of these results are doubtful; see the notes after them."], "r²SCAN+rVV10": {"reaction_energy_eV": -1.79}, "notes_on_the_results": {"doubts": ["A path with a saddle 0.44 eV lower was passed over, for its poorer product or its other stages.", "Its reaction energy is that of a lower form of the product, to which no way was calculated."]}}, {"equation": "O–H* + Si(OH)(OtBu)₃ → O–Si(OtBu)₃* + H₂O", "r²SCAN+rVV10": {"reaction_energy_with_the_by_product_in_the_gas_eV": -0.66}}]}}, "inhibitor_on_the_clean_surfaces": {"Cu(111)": {"cell": "0.88 nm², 64 atoms before the gas, 4×4 k-points and 510 eV", "whole_molecule": {"held_by": "1 bond between its S and the face's Cu", "shortest_distances_Å": {"its S to the face's Cu": 2.34}, "bader_charge_of_the_bound_molecule_e": 0.05, "binding_energy_eV": {"r²SCAN+rVV10": -1.14, "rev-vdW-DF2": -0.9, "optB88-vdW": -1.0, "spread": "0.24 eV (21%)"}, "vibrations": "calculated", "desorption": {"log10_prefactor_per_second_at_250_C": 17.3, "log10_rate_constant_per_second": {"r²SCAN+rVV10": [4.6, 7.0, 8.7], "rev-vdW-DF2": [7.4, 9.3, 10.6], "optB88-vdW": [6.3, 8.4, 9.9], "spread": [2.8, 2.3, 1.9]}}}, "fastest_reaction_by_r²SCAN+rVV10_at_250_C": {"equation": "BuSH → SBu* + H*, by S–H scission", "doubts": ["Some of these results are doubtful; see the notes after them."], "sort": "scission of its S–H bond", "lengths_at_its_top_Å": {"S–H, parting": 1.67}, "bader_charge_of_the_gas's_atoms_at_its_end_e": -0.68, "reaction_energy_eV": {"r²SCAN+rVV10": -1.89, "rev-vdW-DF2": -1.42, "optB88-vdW": -1.44, "spread": "0.47 eV (25%)"}, "vibrations": "calculated", "log10_prefactor_per_second_at_250_C": 13.1, "notes_on_the_results": {"doubts": ["Its reaction energy is that of a lower form of the product, to which no way was calculated."]}}, "other_reactions": [{"equation": "BuSH → SH* + C₄H₉*", "doubts": ["Some of these results are doubtful; see the notes after them."], "r²SCAN+rVV10": {"reaction_energy_eV": -1.34}, "notes_on_the_results": {"doubts": ["At 250 °C its product mostly falls back.", "Its reaction energy is that of a lower form of the product, to which no way was calculated."]}}]}, "SiOCH": {"cell": "1.45 nm², 109 atoms before the gas, 1×1 k-points and 540 eV", "whole_molecule": {"held_by": "1 hydrogen bond between its S and the face's H and 1 hydrogen bond between its H and the face's O", "shortest_distances_Å": {"its S to the face's H": 2.22, "its H to the face's O": 2.27}, "bader_charge_of_the_bound_molecule_e": 0.06, "binding_energy_eV": {"r²SCAN+rVV10": -0.76, "rev-vdW-DF2": -0.75, "optB88-vdW": -0.96, "HSE06-D3(BJ)": -0.87, "ωB97M-V": -0.77, "spread": "0.21 eV (28%)"}, "vibrations": "calculated", "desorption": {"log10_prefactor_per_second_at_250_C": 16.9, "log10_rate_constant_per_second": {"r²SCAN+rVV10": [9.3, 10.8, 11.7], "rev-vdW-DF2": [9.4, 10.8, 11.8], "optB88-vdW": [6.8, 8.8, 10.1], "HSE06-D3(BJ)": [7.9, 9.6, 10.8], "ωB97M-V": [9.1, 10.6, 11.6], "spread": [2.6, 2.0, 1.7]}}}, "fastest_reaction_by_r²SCAN+rVV10_at_250_C": {"equation": "OH* + BuSH → SBu* + H₂O", "sort": "condensation of its S–H with the face's O–H group", "lengths_at_its_top_Å": {"S–H, parting": 1.76, "Si–O, parting": 1.8, "H–O, forming": 1.11, "Si–S, forming": 2.4}, "reaction_energy_with_the_by_product_in_the_gas_eV": {"r²SCAN+rVV10": 0.29, "rev-vdW-DF2": 0.25, "optB88-vdW": 0.14, "HSE06-D3(BJ)": 0.13, "ωB97M-V": 0.24, "spread": "0.16 eV (55%)"}, "desorption_barrier_of_the_by_product_eV": {"r²SCAN+rVV10": 0.32, "rev-vdW-DF2": 0.26, "optB88-vdW": 0.31, "HSE06-D3(BJ)": 0.26, "ωB97M-V": 0.28, "spread": "0.06 eV (19%)"}, "vibrations": "calculated and estimated", "log10_prefactor_per_second_at_250_C": 11.5}, "other_reactions": [{"equation": "BuSH → SBu* + H*, by S–H scission, opening one of the face's Si–O bonds", "r²SCAN+rVV10": {"reaction_energy_eV": -0.4}, "notes_on_the_results": {"doubts": ["At 250 °C its product mostly falls back."]}}]}}, "inhibitor_layers": {"Cu(111)": {"form": "a layer of C₄H₉S from BuSH, held by S–Cu bonds (BuSH → C₄H₉S* + ½ H₂)", "molecules_in_the_cell": 9, "molecules_per_nm2": 6.1, "height_Å": 7.9, "bonds_to_the_face": {"S–Cu": {"for_each_molecule": 3.0, "mean_Å": 2.31}}, "share_of_the_face_hidden_from_above": 0.97, "widest_opening_from_above_Å": 0.4, "widest_opening_with_one_missing_Å": 2.2, "energy_of_adding_the_first_eV": {"r²SCAN+rVV10": -1.59, "rev-vdW-DF2": -1.2, "optB88-vdW": -1.23, "spread": "0.39 eV (25%)"}, "loss_by_heat": {"equation": "C₄H₉S* → C₄H₉* + S*", "doubts": ["Some of these results are doubtful; see the notes after them."], "reaction_energy_eV": {"r²SCAN+rVV10": 1.39, "rev-vdW-DF2": 1.29, "optB88-vdW": 1.25, "spread": "0.14 eV (10%)"}, "vibrations": "calculated and estimated", "log10_rate_of_crossing_its_top_per_molecule_per_second": {"r²SCAN+rVV10": [-5.1, -1.6, 0.7], "rev-vdW-DF2": [-3.7, -0.5, 1.7], "optB88-vdW": [-3.4, -0.3, 1.9], "spread": [1.7, 1.3, 1.2]}, "notes_on_the_results": {"doubts": ["By r²SCAN+rVV10 at 250 °C its product mostly falls back, so its rate of crossing is an upper limit on its decomposing by this path.", "In C₄H₉S* → C₄H₉* + S* nothing was followed to the gas. Its products lie where the path ended, which may be far above their lowest places. So the molecule may decompose nearly as fast as it crosses that top."]}}, "loss_by_H₂O": {"equation": "C₄H₉S* + H₂O → BuSH + OH*", "doubts": ["Some of these results are doubtful; see the notes after them."], "reaction_energy_with_the_by_product_in_the_gas_eV": {"r²SCAN+rVV10": 1.75, "rev-vdW-DF2": 1.65, "optB88-vdW": 1.76, "spread": "0.11 eV (6%)"}, "the_same_with_the_product_settled_to_a_lower_form_which_the_rates_do_not_use_eV": {"r²SCAN+rVV10": 1.51, "rev-vdW-DF2": 1.42, "optB88-vdW": 1.52, "spread": "0.10 eV (7%)"}, "vibrations": "calculated", "notes_on_the_results": {"doubts": ["A stretch of its way has no located saddle, and a higher one may lie there.", "This is of H₂O's binding. No bound state of the whole molecule was found."]}}}, "SiOCH": {"no_layer": "No layer was built, since by r²SCAN+rVV10 the whole molecule leaves within a second even at 100 °C, and no reaction that was found would leave a lasting product within an hour at 1 kPa and up to 400 °C."}}, "precursor_on_a_full_layer": {"Cu(111)": {"note": "These take the layer as given, though r²SCAN+rVV10 doesn't show it to stay at 350 °C.", "cell": "1.48 nm², with 234 atoms in the slab and its layer, 2×2 k-points and a cutoff of 540 eV", "not_searched": ["The clean face's reaction Si(OH)(OtBu)₃ → Si(OtBu)₃* + OH* wasn't searched here.", "The clean face's reaction Si(OH)(OtBu)₃ → C₁₂H₂₇O₄Si* + H*, by C–H scission wasn't searched here."], "whole_molecule": {"held_by": "no bond or hydrogen bond, going by distances", "shortest_distances_Å": {"its H to an inhibitor's H": 1.91}, "height_of_its_Si_above_the_undisturbed_layer's_highest_heavy_atom_Å": 3.6, "bader_charge_of_the_bound_molecule_e": -0.01, "binding_energy_eV": {"r²SCAN+rVV10": -0.57, "rev-vdW-DF2": -0.52, "optB88-vdW": -0.82, "spread": "0.30 eV (53%)"}, "vibrations": "estimated", "desorption": {"log10_rate_constant_per_second": {"r²SCAN+rVV10": ["at once", "at once", "at once"], "rev-vdW-DF2": ["at once", "at once", "at once"], "optB88-vdW": [11.2, 12.8, "at once"]}}}}}, "precursor_on_a_layer_with_one_molecule_missing": {"Cu(111)": {"note": "These take the layer as given, though r²SCAN+rVV10 doesn't show it to stay at 350 °C.", "cell": "1.48 nm², with 220 atoms in the slab and its layer, 2×2 k-points and a cutoff of 540 eV", "not_searched": ["The clean face's reaction Si(OH)(OtBu)₃ → Si(OtBu)₃* + OH* wasn't searched here.", "The clean face's reaction Si(OH)(OtBu)₃ → C₁₂H₂₇O₄Si* + H*, by C–H scission wasn't searched here."], "whole_molecule": {"held_by": "no bond or hydrogen bond, going by distances", "shortest_distances_Å": {"its O to an inhibitor's H": 2.44}, "height_of_its_Si_above_the_undisturbed_layer's_highest_heavy_atom_Å": 2.7, "bader_charge_of_the_bound_molecule_e": 0.0, "binding_energy_eV": {"r²SCAN+rVV10": -0.63, "rev-vdW-DF2": -0.56, "optB88-vdW": -0.89, "spread": "0.33 eV (52%)"}, "vibrations": "estimated", "desorption": {"log10_rate_constant_per_second": {"r²SCAN+rVV10": ["at once", "at once", "at once"], "rev-vdW-DF2": ["at once", "at once", "at once"], "optB88-vdW": [10.3, 12.1, "at once"]}}}}}, "comparison": {"about": "These are calculated steps on ideal slabs, and no forecast of whether or where a film grows, even where the methods agree. A rule that we built on such steps called 22 of 50 published cases of selective deposition rightly (44%), where always saying “no selectivity” gets 25. What follows comes from the same states as the rates above. The precursor's uptake is how often an empty site gains it for at least a second. Where the bound molecule stays that long, every collision is assumed to count, less any that a calculated saddle before that state turns back. Otherwise it's the collisions times the chance of its likeliest reaction that leaves its central atom there. It has a range where a product can fall back or carry that atom off, or where the whole molecule, if it ignored its neighbours, would fill most sites but leaves within a second, as the further step that uses that state up takes a second or no time. Where r²SCAN+rVV10 has a by-product leave within that second, its calculated exit is the further step, and gives no range. By our own criterion the inhibitor stays where a lone molecule takes the layer's form within 100 s at 100 Pa, and then can't return to the gas within a second. A form that loses an H to a metal, or an acidic one to a bare metallic nitride's N or a metal's adsorbed O (whose hop to the metal is assumed), stays instead unless it's over 0.2 eV uphill in free energy, with that H adsorbed or gone as H₂ at 0.1 Pa, and always where we lack the H's energy. The layer is then taken to be complete, unless heat removes one of its molecules, or takes one over the top of a scission on a metal (other than a β hydrogen's), within a second, which may only thin it, and the precursor then has no rate. Nor has it where a form that wouldn't last crosses such a top, or loses one of two fragments other than H, sooner than it returns to the gas. Otherwise, where no form stays the surface is taken to be clean, though a few molecules may still break there, and where only another form does, whose layer wasn't calculated, the precursor has no rate. A layer is full by our own cut-off on what a further molecule gains, and a missing molecule's site is as it was before the inhibitor came. Further bonds, cross-links and reactions of a molecule's leftover ligands are left out, and only a few sorts of loss were searched. A form that has given off a by-product is assumed not to return, though on a hydroxylated oxide it might, by taking a neighbouring OH's proton.", "the_inhibitor's_fate": {"Cu(111)": {"r²SCAN+rVV10": ["stays", "stays", "may decompose"], "rev-vdW-DF2": ["stays", "stays", "may decompose"], "optB88-vdW": ["stays", "stays", "thins or decomposes"]}, "SiOCH": {"r²SCAN+rVV10": ["reacts too slowly to stay", "reacts too slowly to stay", "reacts too slowly to stay"], "rev-vdW-DF2": ["reacts too slowly to stay", "reacts too slowly to stay", "reacts too slowly to stay"], "optB88-vdW": ["reacts too slowly to stay", "reacts too slowly to stay", "reacts too slowly to stay"], "HSE06-D3(BJ)": ["reacts too slowly to stay", "reacts too slowly to stay", "reacts too slowly to stay"], "ωB97M-V": ["reacts too slowly to stay", "reacts too slowly to stay", "reacts too slowly to stay"]}}, "log10_of_the_precursor's_uptake_on_Cu(111)_over_that_on_SiOCH": {"without the inhibitor": {"r²SCAN+rVV10": [9.9, 9.1, 8.2], "rev-vdW-DF2": [6.3, 5.5, 5.1], "optB88-vdW": [4.4, 4.1, 3.8], "spread": [5.5, 5.0, 4.4]}}, "at_250_C": {"the inhibitor": "By r²SCAN+rVV10, on Cu(111) the inhibitor stays, and on SiOCH it reacts too slowly to stay. On Cu(111) heat breaks up a better-held molecule of the layer in very roughly 10^2 s (C₄H₉S* → C₄H₉* + S*, +1.4 eV), though its fragments lie so high, where its path ended, that they would nearly always rejoin. What that leaves can differ from the calculated gap.", "without the inhibitor": "By r²SCAN+rVV10, on Cu(111) the precursor is taken up by reacting (Si(OH)(OtBu)₃ → C₁₂H₂₇O₄Si* + H*, by O–H scission), at about 10^4 s⁻¹. On SiOCH the precursor is taken up by reacting (O–H* + Si(OH)(OtBu)₃ → O–Si(OH)(OtBu)₂* + tBuOH), at about 10^-5 s⁻¹. Its calculated uptake is at least tenfold faster on Cu(111) by all 3 methods."}}, "run_times": {"about": "Measured hours of all the calculations that this pair draws on, most of which other records share. A card is a GPU.", "programs": ["dft", "dft", "PET-MAD-S 1.6.0", "dft-python", "simple-dftd3 1.7"], "r²SCAN+rVV10": {"core_hours": 2276.64}, "rev-vdW-DF2": {"core_hours": 262.64}, "optB88-vdW": {"core_hours": 252.47}, "HSE06-D3(BJ)": {"core_hours": 38.02, "card_hours": 0.04}, "ωB97M-V": {"core_hours": 117.17, "card_hours": 0.08}, "searches, and other runs": {"core_hours": 998.94, "card_hours": 0.28}}}